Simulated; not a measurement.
{"formula": "PaCl5", "space_group": "C2/c", "property": "Seebeck coefficient against doping and temperature", "of": {"carriers": "holes"}, "method": {"name": "Boltzmann equation at a constant relaxation time, on HSE06's bands with spin–orbit coupling, as our own script fitted them to its levels and r²SCAN's", "program": "The DFT code and BoltzTraP2 26.3.1", "known_error": "In our only tests with gaps over 1 eV in r²SCAN, on three oxides and TiCoSb, whose gaps reach 2.2 eV, it fell short of all 14 measured coefficients, typically by a third. Our checks add no k-points between the lines that a note describes, so a value can occasionally be off by several times what they show, above all where many bands cross near an edge, as in a supercell."}, "notes": ["Each mass is that of one parabolic band with as many holes and the same conductivity or Seebeck coefficient.", "The values without an axis are for grains of all orientations side by side. In so low a symmetry the axes are the conductivity's principal ones, which are found anew at each doping and temperature.", "While one sign of carrier conducts, the coefficient depends on how the relaxation time changes with energy, and not on its length. The second set of values has scattering in proportion to the density of states, which in doped crystals missed measurements by more, nearly always falling short, and sometimes had the wrong sign.", "Doping only moves the Fermi level in the static crystal's bands, which is crude at 10²¹ per cm³. Phonon drag and polarons are left out, and whether the crystal can be so doped or so heated isn't calculated.", "The remaining notes are on the crystal's structure and ground state.", "Few compounds of Pa have been made, so a missing competing phase is likelier than usual.", "Where empty 5f levels set the gap, that in r²SCAN+rVV10 can be far narrower than a hybrid functional's, and we haven't tested it against measurement.", "With spin–orbit coupling a gap in r²SCAN+rVV10 is usually too narrow, so it needn't be nearer the real one than the gap without."], "caution": "Some of these results are doubtful; see the notes after them.", "values": {"net_doping_per_cm3": [1e+18, 1e+19, 1e+20, 1e+21], "seebeck_coefficient_microvolt_per_K": {"300 K": [602, 405, 217, 77], "600 K": [722, 524, 328, 150], "900 K": [786, 587, 390, 201]}, "seebeck_coefficient_with_scattering_by_density_of_states_microvolt_per_K": {"300 K": [534, 336, 144, -17], "600 K": [644, 446, 249, 64], "900 K": [709, 510, 313, 123]}, "seebeck_coefficient_by_axis_microvolt_per_K": {"best conducting": {"300 K": [594, 396, 208, 75], "600 K": [718, 520, 325, 150], "900 K": [782, 583, 386, 197]}, "second": {"300 K": [614, 417, 228, 76], "600 K": [721, 523, 327, 143], "900 K": [781, 583, 386, 196]}, "third": {"300 K": [638, 440, 253, 107], "600 K": [763, 565, 369, 190], "900 K": [840, 642, 445, 257]}}, "conductivity_over_relaxation_time_1e18_per_ohm_m_s": {"300 K": [0.013, 0.13, 1.2, 6.2], "600 K": [0.0057, 0.057, 0.55, 4.0], "900 K": [0.0035, 0.035, 0.35, 2.9]}, "conductivity_over_relaxation_time_by_axis_1e18_per_ohm_m_s": {"best conducting": {"300 K": [0.025, 0.25, 2.2, 10], "600 K": [0.01, 0.1, 0.97, 7.1], "900 K": [0.0062, 0.062, 0.61, 5.1]}, "second": {"300 K": [0.013, 0.13, 1.2, 7.1], "600 K": [0.006, 0.06, 0.57, 4.3], "900 K": [0.0036, 0.036, 0.36, 3.0]}, "third": {"300 K": [0.0017, 0.017, 0.16, 1.1], "600 K": [0.00097, 0.0097, 0.095, 0.8], "900 K": [0.00075, 0.0075, 0.074, 0.69]}}, "fermi_level_below_the_valence_band_top_eV": {"300 K": [-0.12, -0.06, 0.0, 0.09], "600 K": [-0.33, -0.21, -0.09, 0.04], "900 K": [-0.56, -0.38, -0.2, -0.01]}, "conductivity_mass_in_electron_masses": {"300 K": [2.1, 2.1, 2.4, 4.5], "600 K": [4.9, 5.0, 5.1, 7.0], "900 K": [8.0, 8.0, 8.2, 9.6]}, "seebeck_mass_in_electron_masses": {"300 K": [2.3, 2.3, 2.4, 2.7], "600 K": [2.9, 2.9, 3.0, 3.1], "900 K": [3.2, 3.2, 3.2, 3.2]}, "highest_power_factor_over_relaxation_time_1e10_W_per_m_K2_s": {"300 K": 6.0, "600 K": 9.5, "900 K": 12}, "doping_at_that_power_factor_per_cm3": {"300 K": 2e+20, "600 K": 6e+20, "900 K": 1e+21}, "seebeck_coefficient_at_that_power_factor_microvolt_per_K": {"300 K": 167, "600 K": 182, "900 K": 201}, "gap_of_these_bands_eV": 3.6}, "structure": {"cell": {"a": 7.883, "b": 11.307, "c": 8.41, "beta": 106.9}, "sites": [["Pa", "4e", 0, 0.0727, 0.25], ["Cl", "4e", 0, 0.2939, 0.25], ["Cl", "8f", 0.0097, 0.131, 0.9374], ["Cl", "8f", 0.1717, 0.4326, 0.6573]], "relaxed_in": "r²SCAN+rVV10", "starting_structure": "a measured one from the Crystallography Open Database"}, "ground_state": {"method": "r²SCAN+rVV10", "program": "dft", "energy_above_hull_meV_per_atom": 0, "magnetic_order": "none"}, "notes_on_the_results": {"notes": ["Those differ slightly, which adds to the error of any difference between the runs, and can by itself fail a check.", "The bands are r²SCAN's, corrected by a fit to HSE06's own levels at 42 k-points. Near the edges the fit misses a point that is left out of it by about 5 meV, on average.", "The bands have a gap of 3.60 eV, against a gap of 2.40 eV in r²SCAN with spin–orbit coupling. HSE06 places f bands only roughly, so these results would be unreliable if the narrow f bands of Pa lay near a band edge, which this calculation doesn't tell.", "Within 0.3 eV of their top, the valence bands have maxima at the zone-boundary point k = (0, 1, 0) (one valley), at Γ (one valley, 0.17 eV lower), at a point near k = (0, 0.6, 0.5) (2 valleys, 0.18 eV lower), at the zone-boundary point k = (0, 0, 0.5) (one valley, shared by 2 bands, 0.25 eV lower) and further off at other points. Here k is in the reciprocal axes of the conventional cell. Valleys with a barrier of under 15 meV between them count as one. Where two bands cross, the interpolation can make the crossing look like a valley.", "The sums count the calculated bands' states within 1.2 eV of the band edges, with BoltzTraP2's limit on the Fermi function's argument (fd._FD_XMAX) set to 60. For the second set, our script finds the mean squared velocity at each energy in bins of 0.005 meV, on up to eight randomly shifted k-meshes.", "BoltzTraP2 interpolated the bands from 616 k-points that symmetry leaves distinct, and misses further points near the edges by about 1 meV. The crystal's lattice planes lie up to 8.0 Å apart, so each k-point near a band edge was put on a line of 16 across the zone, at right angles to those planes. As a check, the sums were repeated with lines of half as many, and with a Fourier series that is smoother from one line to the next, each time with other random shifts. That changes the given tables of Seebeck coefficients and conductivities by 4% or less, with a coefficient's size taken as at least 86 μV/K and at most 500.", "The highest power factor is sought among the dopings of 10¹⁷ to 10²¹ per cm³ that give the coefficient the carriers' own sign, and leave the Fermi level within 0.5 eV of the gap. At 900 K it is still rising at one of those limits."]}, "run_times": {"this_property": ["r²SCAN single point, 2 runs (12 atoms): 15 s (24 k-points) and 50 s (120 k-points) on 4 vCPUs (AMD EPYC).", "r²SCAN single point with band energies (12 atoms, 24 k-points, bands at 76 k-points): 17 s on 16 vCPUs (AMD EPYC).", "r²SCAN single point with band energies, 2 runs (12 atoms, 24 k-points): 22 s (bands at 33 k-points) and 26 s (bands at 30 k-points) on 4 vCPUs (AMD EPYC).", "r²SCAN+SOC single point with band energies, 4 runs (12 atoms, 24 k-points): from 11 s (bands at 6 k-points) to 29 s (bands at 61 k-points) on 16 vCPUs (AMD EPYC), summing to 75 s.", "Gaussian-process model of a hybrid's correction to the bands, 3 runs: 1 to 2 s each on 4 vCPUs (Intel Xeon), summing to 5 s.", "HSE06+SOC single point with band energies, 2 runs (12 atoms, 12 k-points, light settings): 13 min (bands at 16 k-points) and 18 min (bands at 20 k-points) on 16 vCPUs (AMD EPYC).", "r²SCAN+SOC single point with band energies, 5 runs (12 atoms, 24 k-points): from 4.3 min to 6.0 min (both of those: bands at 110 k-points) on 16 vCPUs (Intel Xeon), summing to 25 min.", "BoltzTraP2, band interpolation and Boltzmann transport, 3 runs (12 atoms, 27 bands): from 31 s (312 irreducible k-points) to 37 s (616 irreducible k-points) on 4 vCPUs (AMD EPYC), summing to 1.7 min.", "BoltzTraP2, band interpolation and search for valleys (12 atoms, 27 bands, 74 irreducible k-points): 3 s on 4 vCPUs (AMD EPYC).", "Together these used 16 vCPU-hours."]}}